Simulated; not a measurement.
{"formula": "Tl2HgSnTe4", "space_group": "I-42m", "property": "Mössbauer parameters", "of": {"nucleus": "119Sn"}, "method": {"name": "r²SCAN+rVV10", "program": "dft", "known_error": "In our tests its isomer shifts missed 27 measured ones by 0.12 mm/s on average, and its splittings were typically a quarter off, and too large for tin(II)."}, "notes": ["The parameters are for atoms at rest. Velocities are for the γ ray of 23.87 keV. The splitting has the sign of eQVzz, for the excited level's tabulated quadrupole moment Q of −132 mb (Stone, IAEA, INDC(NDS)-0833, 2021).", "The isomer shift is against CaSnO₃ or SnO₂, from the density at the nucleus by a straight line that is fitted to the measured shifts of 27 sites. How well it ranks similar crystals hasn't been tested.", "Spin–orbit coupling is left out, which can move the gradients at and beside Tl, Hg, Sn and Te. In our tests it moved some heavy elements' by next to nothing, and Bi's in Bi₂Se₃ by over half."], "caution": "The crystal's structure or ground state is in some doubt; see the notes after the results.", "structure": {"cell": {"a": 8.491, "c": 7.223}, "sites": [["Tl", "4c", 0, 0.5, 0], ["Hg", "2a", 0, 0, 0], ["Sn", "2b", 0, 0, 0.5], ["Te", "8i", 0.1819, 0.1819, 0.2606]], "relaxed_in": "r²SCAN+rVV10", "starting_structure": "a measured one from the Crystallography Open Database"}, "values": {"sites": {"Sn": {"isomer_shift_mm_per_s": 1.93, "quadrupole_splitting_mm_per_s": -0.06, "Vzz_1e21_V_per_m2": 0.78, "asymmetry": 0, "Vzz_axis": "along c"}}}, "ground_state": {"method": "r²SCAN+rVV10", "program": "dft", "energy_above_hull_meV_per_atom": 0, "magnetic_order": "none"}, "notes_on_the_results": {"notes": ["By Löwdin's projections, Sn's valence shell holds 1.40 s and 2.26 p electrons, of which the p orbital along the axis of Vzz holds 0.76 electrons, and the two across it 0.75 each on average. These counts move charge from anions to cations, so they compare only between sites with like neighbours, and to about 0.03 electron. In our tests an imbalance of under 0.2 electron followed the gradient poorly. In a few test crystals an s electron was worth about +3.6 mm/s of shift, and a p electron −0.4.", "The remaining notes are on the crystal's structure and ground state.", "In r²SCAN+rVV10, a gap as narrow as this crystal's is often half the real one, or less."]}, "run_times": {"this_property": ["r²SCAN+rVV10 single point with electric field gradients (8 atoms, 144 k-points): 17 s on 4 vCPUs (AMD EPYC).", "r²SCAN+rVV10 single point (8 atoms, 144 k-points): 28 s on 4 vCPUs (AMD EPYC).", "Together these used 3.0 vCPU-minutes."]}}